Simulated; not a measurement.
{"formula": "C15H18O4S", "space_group": "P-1", "property": "Bader charges", "method": {"name": "r²SCAN+rVV10, with Bader's analysis of the density", "program": "our DFT code", "known_error": "In our tests on over 100 crystals, our DFT code's and VASP's mean charges of an element differed by 0.01 e in the median, and by about 0.3 e at most, in perchlorates, where our DFT code's match a calculation with all the electrons."}, "notes": ["Sites are numbered by element in the order of the structure's list, and are given only where an element's atoms differ by 0.05 e or more.", "A Bader charge is not an oxidation state: in a salt it's usually smaller, and in an alloy it also counts how the atoms share the space.", "Our own script averages the atoms' charges, and gives any maximum of the density on a bond between two like atoms of a non-metal or metalloid to those atoms.", "The remaining notes are on the crystal's structure and ground state.", "In a crystal of molecules, the gap in r²SCAN+rVV10 was typically 35 to 45% narrower than by G₀W₀ in our tests."], "values": {"mean_charges_e": {"C": 0.17, "H": 0.06, "O": -1.22, "S": 1.39}, "charges_of_unlike_sites_e": {"C1": -0.2, "C2": 0.0, "C3": -0.03, "C4": -0.04, "C5": -0.02, "C6": -0.01, "C7": 0.01, "C8": 0.41, "C9": -0.17, "C10": 0.48, "C11": 1.67, "C12": -0.03, "C13": 0.0, "C14": 0.41, "C15": 0.0, "H1": 0.07, "H2": 0.09, "H3": 0.07, "H4": 0.08, "H5": 0.07, "H6": 0.03, "H7": 0.05, "H8": 0.09, "H9": 0.02, "H10": 0.0, "H11": 0.07, "H12": 0.02, "H13": 0.06, "H14": 0.02, "H15": 0.1, "H16": 0.14, "H17": 0.03, "H18": 0.01, "O1": -1.25, "O2": -1.35, "O3": -1.16, "O4": -1.15}, "mean_basin_volumes_Å3": {"C": 9.3, "H": 6.5, "O": 16.2, "S": 16.2}}, "structure": {"cell": {"a": 8.111, "b": 9.47, "c": 10.32, "alpha": 72.41, "beta": 76.18, "gamma": 64.88}, "sites": [["C", "2i", -0.0012, 0.2918, 0.0582], ["C", "2i", 0.0284, 0.2028, 0.611], ["C", "2i", 0.0295, 0.9003, 0.2781], ["C", "2i", 0.044, 0.7466, 0.5137], ["C", "2i", 0.167, 0.2624, 0.6235], ["C", "2i", 0.1588, 0.9529, 0.2945], ["C", "2i", 0.1728, 0.797, 0.5319], ["C", "2i", 0.226, 0.9001, 0.4206], ["C", "2i", 0.2513, 0.0567, 0.2108], ["C", "2i", 0.3635, 0.0593, 0.2889], ["C", "2i", 0.3898, 0.325, 0.2483], ["C", "2i", 0.4164, 0.6461, 0.0922], ["C", "2i", 0.4253, 0.4087, 0.7074], ["C", "2i", 0.4362, 0.5617, 0.2405], ["C", "2i", 0.4878, 0.1453, 0.2613], ["H", "2i", 0.0172, 0.6331, 0.8741], ["H", "2i", 0.0241, 0.0639, 0.8187], ["H", "2i", -0.0054, 0.6681, 0.5989], ["H", "2i", 0.0345, 0.6358, 0.0437], ["H", "2i", 0.0849, 0.7803, 0.8993], ["H", "2i", 0.109, 0.3929, 0.6077], ["H", "2i", 0.2132, 0.2103, 0.7244], ["H", "2i", 0.2283, 0.7585, 0.6278], ["H", "2i", 0.2873, 0.2317, 0.5464], ["H", "2i", 0.2893, 0.456, 0.7646], ["H", "2i", 0.3034, 0.5947, 0.3043], ["H", "2i", 0.3241, 0.6174, 0.053], ["H", "2i", 0.3614, 0.7755, 0.0819], ["H", "2i", 0.4159, 0.4634, 0.5987], ["H", "2i", 0.4222, 0.9053, 0.6589], ["H", "2i", 0.4232, 0.8729, 0.8356], ["H", "2i", 0.4646, 0.28, 0.7235], ["H", "2i", 0.4493, 0.3878, 0.9696], ["O", "2i", 0.2305, 0.4019, 0.2303], ["O", "2i", 0.2511, 0.0488, 0.9576], ["O", "2i", 0.3498, 0.9652, 0.4173], ["O", "2i", 0.4936, 0.6132, 0.7443], ["S", "2i", 0.2379, 0.1616, 0.0388]], "relaxed_in": "r²SCAN+rVV10", "starting_structure": "a measured one from the Crystallography Open Database"}, "ground_state": {"method": "r²SCAN+rVV10", "program": "our DFT code", "energy_above_hull_meV_per_atom": 178, "magnetic_order": "none"}, "notes_on_the_results": {"notes": ["The remaining notes are on the crystal's structure and ground state.", "Its volume ends 8% smaller than in the measured structure from which it began. The calculation leaves out thermal and zero-point expansion."]}, "run_times": {"this_property": ["Our DFT code, r²SCAN+rVV10 single point with Bader charges (76 atoms, 60 k-points): 62 s on 16 vCPUs (Intel Xeon)."]}}